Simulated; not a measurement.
{"formula": "La3Ni2PtZn3", "space_group": "P-62m", "property": "optical response and colour of a metal", "method": {"name": "r²SCAN", "program": "dft", "known_error": "In our tests on 21 metals, its reflectance near 633 nm missed the measured one by 4 percentage points in the median, but by 19 to 28 in copper, TiN and AuAl₂, and in an earlier test by 38 in VN."}, "notes": ["The spectrum is that of independent particles, without local fields or spin–orbit coupling. The free electrons' damping isn't calculated, but taken as 0.1 eV. The transitions between bands are smeared by 0.1 eV, and their lifetimes, which would smooth peaks and dips, are left out.", "A reflectance is a flat surface's at normal incidence, and the colour is that of its mirror reflection in daylight. They and ε are means over polarisations. The film is free-standing and has that mean ε, and the sunlight is AM1.5G. The sphere is far smaller than the wavelength, and a value for a range is a mean over photon energy.", "r²SCAN misplaces the f levels of La, so the transitions from or to them are unreliable.", "The lowest plasmon is taken as the first energy at which ε₁ rises through zero with an ε₂ under 2, or under 5 if that zero is sharp. The strongest peak of energy loss can lie far higher. Over 8 eV ε₁ often grazes zero, so the plasmon can be many eV wide, and another zero could have counted. Its energy hasn't been tested against measurement."], "structure": {"cell": {"a": 7.319, "c": 3.963}, "sites": [["La", "3f", 0.4201, 0, 0], ["Ni", "2d", "1/3", "2/3", 0.5], ["Pt", "1a", 0, 0, 0], ["Zn", "3g", 0.7627, 0, 0.5]], "relaxed_in": "r²SCAN", "starting_structure": "a calculated one from the Open Quantum Materials Database"}, "values": {"unscreened_plasma_energy_of_free_electrons_eV": 3.67, "least_unscreened_plasma_energy_over_polarisations_eV": 3.32, "polarisation_of_plasmon_and_onset": "along c", "lowest_plasmon_eV": 11.85, "interband_onset_eV": null, "reflectance_percent": {"450 nm": 55, "550 nm": 54, "633 nm": 55, "650 nm": 57}, "permittivity_at_633_nm": {"ε1": -3.6, "ε2": 16}, "interband_ε2": {"0.5 eV": 101, "0.75 eV": 55, "1 eV": 35, "1.25 eV": 32, "1.5 eV": 25, "2 eV": 16, "3 eV": 11, "5 eV": 7.7}, "plasmonic_quality_−ε1/ε2_at_633_nm": 0.23, "colour_CIELAB": {"L*": 79, "a*": 1, "b*": -1, "C*": 1}, "sunlight_absorbed_by_an_opaque_piece_percent": 37, "daylight_through_a_10_nm_film_percent": 27, "width_of_hyperbolic_range_eV": 0.0, "absorption_of_a_small_sphere_in_water_um2_per_um3": {"400 to 700 nm": 19, "700 to 1350 nm": 5.0}, "mean_interband_ε2_from_800_to_2500_nm": 44}, "ground_state": {"method": "r²SCAN", "program": "dft", "energy_above_hull_meV_per_atom": 54, "magnetic_order": "none"}, "notes_on_the_results": {"notes": ["The free electrons' plasma energy is 3.67 eV (3.3 across c and 4.3 along c). The plasmon is given for light polarised along c, where the crystal conducts best. With the transitions between bands, the lowest plasmon lies at 11.85 eV, where that polarisation's ε₁ rises through zero and ε₂, with the free electrons' part, is 0.83.", "For light polarised along c, the ε₂ of the transitions between bands is already over 1 at 0.3 eV, the lowest energy that is looked at, so no onset is given. A clear window, in which it stays under 1 just above the plasmon, is looked for only where the plasmon lies under 5 eV.", "The absorption of a small sphere of it in water has no strong, clear peak between 0.5 and 5 eV, but rises to 66 μm² per μm³ by 5 eV. The sphere's plasmon needs ε₁ near −3.5 and a small ε₂."]}, "run_times": {"this_property": ["r²SCAN single point with independent-particle optics (9 atoms, 396 k-points, 168 bands, k·p interpolation between the k-points): 2.4 min on 4 vCPUs (AMD EPYC)."]}}